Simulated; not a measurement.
{"formula": "Ge2OF2", "space_group": "C2/m", "property": "refractive index and optical absorption", "method": {"name": "r²SCAN+rVV10 by independent particles, moved to HSE06's gap, without excitons, local fields, phonons or spin–orbit coupling", "program": "dft", "known_error": "In our tests on 54 crystals with direct gaps over 1.2 eV, it missed the refractive index measured below the gap by 3% on average, while Abbe numbers were about a quarter too high, and absorption near the edge was often only half the measured."}, "notes": ["Local fields would lower the index and the absorption most for light polarised perpendicular to its chains.", "Coordinates of k are in the reciprocal axes of the conventional cell.", "The remaining notes are on the crystal's structure and ground state.", "The gap in r²SCAN+rVV10 is typically 20 to 30% too narrow, by our tests."], "values": {"refractive_index_at_long_wavelengths": 1.91, "electronic_permittivity": 3.65, "refractive_index_at_589_nm": 1.97, "refractive_index_at_589_nm_by_polarisation": {"at 22° from a": 1.92, "along b": 1.96, "at 32° from c": 2.03}, "birefringence_at_long_wavelengths": 0.089, "birefringence_at_589_nm": 0.106, "abbe_number": 21, "onset_of_direct_absorption_at_1_per_μm_eV": 4.39, "onset_above_band_gap_eV": 0.2, "onset_of_direct_absorption_at_10_per_μm_eV": 4.74, "direct_absorption_at_589_nm_per_μm": 0, "efficiency_of_an_ideal_solar_cell_0.5_μm_thick_by_direct_absorption_percent": 0.0}, "structure": {"cell": {"a": 8.697, "b": 7.783, "c": 4.743, "beta": 100.43}, "sites": [["Ge", "4g", 0, 0.1899, 0], ["Ge", "4i", 0.2772, 0, 0.5178], ["O", "4i", 0.1092, 0, 0.2015], ["F", "8j", 0.1729, 0.1713, 0.7011]], "relaxed_in": "r²SCAN+rVV10", "starting_structure": "a calculated one from the Alexandria database"}, "ground_state": {"method": "r²SCAN+rVV10", "program": "dft", "energy_above_hull_meV_per_atom": 71, "magnetic_order": "none"}, "notes_on_the_results": {"notes": ["Every transition is moved up by 0.72 eV, which makes the least direct gap 4.39 eV, as in HSE06. The band gap in HSE06 is 4.19 eV, and without phonons nothing is absorbed between the two.", "The transition across r²SCAN+rVV10's least direct gap, at a point near k = (0.02, 0.35, 0.06), is weak: its Kane energy 2|p|²/m is 0.98 eV, as a mean over polarisations. The first transition at that point whose mean Kane energy is 1 eV or more lies 1.50 eV higher.", "Some polarisation reaches 1 per μm at 4.39 eV, and at 4.61 eV all of them do, a spread of 0.22 eV. The first polarisation lies nearly perpendicular to the ab plane and the last along b, 90° apart.", "Up to 11 eV, the mean ε₂, smoothed, has a peak of 6.5 at 5.7 eV.", "The onsets share the error of HSE06's gap. In our tests on crystals other than halides to which it gave 4 to 6 eV, HSE06 missed 14 measured band gaps by 0.4 eV on average, nearly always too narrow, and 28 edges of absorption by as much, either way."]}, "run_times": {"this_property": ["HSE06 single point with band energies (10 atoms, 32 k-points, bands at 4 k-points): 15 s on 16 vCPUs (AMD EPYC).", "r²SCAN+rVV10 single point with independent-particle optics, 2 runs (10 atoms, 108 k-points): 15 s (1 k-point for the optics, 19 empty bands) and 8.8 min (34 empty bands) on 4 vCPUs (AMD EPYC).", "Together these used 40 vCPU-minutes."]}}